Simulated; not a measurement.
{"formula": "HfAl4C4", "space_group": "P-3m1", "property": "electric field gradients and quadrupole couplings", "method": {"name": "r²SCAN", "program": "dft", "known_error": "In our tests on 74 crystals, 83 quadrupole couplings of various elements lay typically 10% from the measured ones, and within 25% four times in five, though small ones can be far off."}, "notes": ["The gradients are for atoms at rest. Vzz is the tensor's principal value of largest size. A coupling is the size of eQVzz/h, for the isotope's tabulated quadrupole moment Q (Stone, IAEA, INDC(NDS)-0833, 2021). A site's number counts its element's sites in the structure's order.", "Spin–orbit coupling is left out, which can move the gradients at and beside Hf. In our tests it moved some heavy elements' by next to nothing, and Bi's in Bi₂Se₃ by over half."], "structure": {"cell": {"a": 3.326, "c": 21.925}, "sites": [["Hf", "2d", "1/3", "2/3", 0.0608], ["Al", "2c", 0, 0, 0.165], ["Al", "2c", 0, 0, 0.3514], ["Al", "2d", "1/3", "2/3", 0.5454], ["Al", "2d", "1/3", "2/3", 0.7321], ["C", "1a", 0, 0, 0], ["C", "1b", 0, 0, 0.5], ["C", "2c", 0, 0, 0.2531], ["C", "2d", "1/3", "2/3", 0.6328], ["C", "2d", "1/3", "2/3", 0.8768]], "relaxed_in": "r²SCAN", "starting_structure": "a calculated one from the Materials Cloud three-dimensional crystals database, as copied in the data set Massive Atomic Diversity"}, "values": {"sites": {"Hf": {"Vzz_1e21_V_per_m2": 0.56, "asymmetry": 0.0, "isotope": "177Hf", "quadrupole_coupling_size_MHz": 46.0, "highest_NQR_line_MHz": 9.86}, "Al1": {"Vzz_1e21_V_per_m2": -3.38, "asymmetry": 0.0, "Vzz_axis": "along c (towards a neighbouring C)", "isotope": "27Al", "quadrupole_coupling_size_MHz": 12.0, "highest_NQR_line_MHz": 3.6}, "Al2": {"Vzz_1e21_V_per_m2": 4.52, "asymmetry": 0.0, "Vzz_axis": "along c (towards a neighbouring C)", "isotope": "27Al", "quadrupole_coupling_size_MHz": 16.0, "highest_NQR_line_MHz": 4.81}, "Al3": {"Vzz_1e21_V_per_m2": -4.0, "asymmetry": 0.0, "Vzz_axis": "along c (towards a neighbouring C)", "isotope": "27Al", "quadrupole_coupling_size_MHz": 14.2, "highest_NQR_line_MHz": 4.25}, "Al4": {"Vzz_1e21_V_per_m2": 4.93, "asymmetry": 0.0, "Vzz_axis": "along c (towards a neighbouring C)", "isotope": "27Al", "quadrupole_coupling_size_MHz": 17.5, "highest_NQR_line_MHz": 5.24}, "C1": {"Vzz_1e21_V_per_m2": -0.22, "asymmetry": 0.0}, "C2": {"Vzz_1e21_V_per_m2": -0.69, "asymmetry": 0.0}, "C3": {"Vzz_1e21_V_per_m2": 1.28, "asymmetry": 0.0}, "C4": {"Vzz_1e21_V_per_m2": 1.04, "asymmetry": 0.0}, "C5": {"Vzz_1e21_V_per_m2": -0.33, "asymmetry": 0.0}}}, "ground_state": {"method": "r²SCAN", "program": "dft", "energy_above_hull_meV_per_atom": 12, "magnetic_order": "none"}, "notes_on_the_results": {"notes": ["By Löwdin's projections, Al2's p orbital along the axis of Vzz holds 0.45 electrons, and the two across it 0.52 each on average; Al3's p orbital along the axis of Vzz holds 0.56 electrons, and the two across it 0.48 each on average; Al4's p orbital along the axis of Vzz holds 0.45 electrons, and the two across it 0.53 each on average. These counts move charge from anions to cations, so they compare only between sites with like neighbours, and to about 0.03 electron. So small an imbalance says little about the gradient.", "At Hf, C1, C2, C3, C4 and C5, a coarser mesh of k-points may change the gradient by up to a quarter, or by 0.04 × 10²¹ V/m² where it is small."]}, "run_times": {"this_property": ["r²SCAN single point with electric field gradients, 2 runs (18 atoms): 9 s (450 k-points) and 12 s (1,083 k-points) on 16 vCPUs (AMD EPYC).", "r²SCAN single point (18 atoms, 450 k-points): 18 s on 16 vCPUs (AMD EPYC).", "Together these used 10 vCPU-minutes."]}}